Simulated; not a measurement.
{"material": "amorphous Ge₃₈As₁₅Se₂₄Te₂₃", "family": "selector and phase-change alloys", "design": {"base": "Ge", "second": "As", "second_percent": 15, "third": "Se", "third_percent": 24, "fourth": "Te", "fourth_percent": 23}, "nominal_atomic_percent": {"As": 15.0, "Ge": 38.0, "Se": 24.0, "Te": 23.0}, "method": "One cell of this glass, which learned potentials quenched from the melt and DFT then relaxed. One cell's values scatter about the glass's. The melts were cooled under a load, which was chosen to bring six trial glasses near their measured densities. So fast a quench leaves more disorder than a real glass has, and the composition may really crystallise or unmix. VASP then calculated the cells in r²SCAN+rVV10 at one k-point, without spin. A cell counts as relaxed if no force is over 0.15 eV/Å. A learned potential proposes how the ions follow a strain or a field, and directions in which it slides are pinned. That can leave one cell's modulus a fifth too high. The moduli are Voigt's averages, an upper bound. Neighbours are counted within 0.4 Å of the sum of their covalent radii but not across four-membered rings, and their means are over the atoms. The mean bond length averages each kind of bond's median. The formation energy is from the elements' crystals and molecules, whose runs had their own cutoff and k-meshes, with no correction. The electrons' responses are plain r²SCAN's. The spectrum is of independent electrons on a finer mesh, with the empty bands raised by HSE06's shift. Tauc's line is fitted where α is 100,000 to 400,000 per cm. The index is at 1550 nm, from that spectrum alone. The index leaves out the defects' absorption, below the Tauc gap or under 0.25 eV in r²SCAN. A nearly gapless cell's index can be a fifth from the others'.", "check_against_measurements": {"summary": "Against measurements on chalcogenide films and glasses, this method's mean error, and its root-mean-square error in a change, were: density 3% low and 4% (32 cases, and 1 with no value); Young's modulus 14% low and 20% (32 cases); index 7% high and 11% (18 cases); dielectric constant κ 4% high and 24% (8 cases, and 2 with no value); Tauc gap 22% low and 29% (27 cases). Over amorphous materials of all sorts, they were 1% high and 2% for 50 bond lengths, and 1% high and 13% for 53 coordination numbers. Between like materials the Tauc gap did no better than predicting no change. There were too few cases to judge dielectric constant κ. No formation energy or thermal conductivity was compared.", "properties": {"density": {"bar": "met", "least_change_taken_as_resolved": "10%"}, "Young's modulus": {"bar": "missed, with an error in a change of 20%, against a bar of 13% and 44% for predicting no change", "least_change_taken_as_resolved": "22%"}, "refractive index": {"bar": "missed, with an error in a change of 11%, against a bar of 3.5% and 22% for predicting no change", "least_change_taken_as_resolved": "13%"}, "mean bond length": {"bar": "missed, with an error in a change of 2.7% among films, against a bar of 2% and 22% for predicting no change", "least_change_taken_as_resolved": "4%"}, "mean coordination number": {"bar": "missed, with an error in a change of 13% (15% among films), against a bar of 10% and 69% for predicting no change", "least_change_taken_as_resolved": "17%"}}, "failed": {"Tauc gap, between like materials": "an error in a change of 29%, against a bar of 9% and 24% for predicting no change"}}, "doubts": ["Its gap in r²SCAN is under 0.25 eV on the spectrum's finer mesh, and defect levels often inflate such a cell's ε∞, which here is 13.5."], "atoms_in_the_cell": {"As": 16, "Ge": 39, "Se": 24, "Te": 23}, "density_g_per_cm3": 5.061, "youngs_modulus_gpa": 27.707, "mean_coordination": 2.922, "mean_bond_length_angstrom": 2.515, "formation_energy_ev_per_atom": -0.015, "static_dielectric_constant": 20.715, "refractive_index": 4.003, "tauc_gap_ev": 0.584, "bulk_modulus_gpa": 21.326, "shear_modulus_gpa": 10.794, "electronic_dielectric_constant": 13.47, "hse06_gap_between_levels_at_gamma_ev": 0.65, "failures": [], "structure_from_the_learned_potential": {"cubic_cell_side_angstrom": 14.288, "positions_angstrom": {"As": [[7.585, 11.99, 0.73], [4.91, 10.249, 8.936], [7.22, 1.837, 12.24], [2.804, 3.511, 7.237], [4.373, 4.475, 3.683], [11.51, 12.3, 12.939], [9.525, 10.321, 3.42], [7.478, 3.239, 10.289], [5.436, 6.957, 6.981], [12.248, 4.044, 8.658], [11.419, 11.612, 2.534], [2.921, 1.991, 11.249], [6.085, 6.095, 2.958], [7.899, 4.488, 3.392], [8.773, 12.167, 4.868], [1.551, 2.183, 0.897]], "Ge": [[0.157, 2.799, 4.938], [4.558, 4.811, 6.108], [8.251, 8.948, 10.149], [4.056, 12.565, 0.315], [5.274, 8.228, 12.337], [10.649, 3.845, 0.733], [2.162, 11.708, 11.376], [3.423, 8.191, 6.375], [12.877, 6.805, 10.268], [0.371, 8.672, 10.393], [13.578, 11.965, 9.552], [1.434, 13.688, 3.519], [8.02, 13.077, 9.54], [1.636, 5.808, 1.012], [12.639, 14.076, 14.174], [4.663, 2.335, 8.672], [12.768, 9.589, 2.256], [9.735, 2.214, 9.67], [14.249, 0.504, 1.794], [5.537, 12.627, 9.298], [8.274, 7.886, 0.828], [7.23, 2.414, 4.581], [2.292, 5.814, 3.477], [2.944, 4.378, 11.955], [11.16, 10.94, 6.87], [10.646, 9.134, 5.209], [7.873, 13.31, 2.826], [11.575, 8.082, 0.75], [6.775, 7.446, 4.954], [8.442, 5.154, 11.547], [10.1, 11.497, 0.432], [4.918, 0.988, 12.289], [0.81, 7.915, 14.225], [1.393, 1.063, 12.999], [6.746, 9.77, 1.627], [2.381, 5.321, 8.824], [9.09, 1.098, 2.273], [10.061, 11.676, 8.996], [1.623, 0.153, 7.026]], "Se": [[2.033, 8.238, 12.2], [4.739, 12.96, 11.542], [9.582, 1.85, 4.499], [1.748, 7.46, 7.932], [11.697, 13.364, 9.566], [1.209, 13.335, 9.638], [0.398, 5.17, 4.821], [10.042, 3.943, 7.864], [3.65, 10.543, 6.89], [0.644, 9.874, 1.329], [2.56, 8.12, 4.12], [1.666, 12.973, 13.554], [10.595, 1.143, 0.385], [9.868, 9.171, 13.718], [12.814, 8.469, 4.38], [7.026, 9.978, 11.885], [13.39, 1.117, 12.313], [8.441, 6.635, 9.675], [0.515, 12.771, 5.503], [12.985, 7.129, 13.435], [13.844, 10.687, 11.572], [10.471, 9.781, 10.395], [3.607, 5.08, 14.148], [12.866, 6.231, 7.878]], "Te": [[10.101, 6.502, 2.169], [0.581, 4.752, 10.731], [4.537, 14.129, 7.386], [6.946, 6.222, 13.502], [11.229, 13.082, 5.447], [7.279, 9.796, 7.844], [14.111, 4.095, 0.267], [4.558, 5.514, 10.269], [12.67, 1.877, 3.285], [9.221, 7.062, 5.96], [5.821, 0.299, 3.895], [3.343, 12.085, 2.906], [8.658, 13.939, 11.929], [2.49, 1.642, 4.507], [13.537, 10.207, 7.65], [7.878, 3.209, 1.093], [8.518, 0.621, 7.842], [4.518, 9.086, 0.51], [6.191, 9.896, 4.207], [10.8, 4.567, 12.421], [6.658, 3.43, 6.93], [4.764, 0.871, 0.555], [13.459, 2.047, 7.218]]}}, "structure_relaxed_by_dft": {"cubic_cell_side_angstrom": 14.272, "positions_angstrom": {"As": [[7.537, 11.927, 0.724], [4.836, 10.203, 8.95], [7.185, 1.871, 12.25], [2.791, 3.469, 7.238], [4.354, 4.433, 3.673], [11.462, 12.294, 12.925], [9.491, 10.3, 3.404], [7.483, 3.272, 10.306], [5.425, 6.895, 6.975], [12.113, 4.224, 8.672], [11.381, 11.566, 2.491], [2.924, 1.965, 11.199], [6.068, 6.059, 2.977], [7.898, 4.475, 3.426], [8.76, 12.172, 4.853], [1.635, 2.168, 0.889]], "Ge": [[0.16, 2.831, 4.992], [4.554, 4.757, 6.101], [8.252, 8.947, 10.159], [4.05, 12.549, 0.311], [5.177, 8.221, 12.333], [10.65, 3.838, 0.758], [2.021, 11.447, 11.366], [3.436, 8.125, 6.355], [13.064, 7.033, 10.228], [0.621, 8.904, 10.098], [13.502, 12.023, 9.571], [1.473, 13.684, 3.565], [7.957, 13.065, 9.516], [1.701, 5.841, 0.986], [12.65, 13.985, 14.213], [4.665, 2.303, 8.67], [12.736, 9.544, 2.267], [9.762, 2.246, 9.64], [0.029, 0.472, 1.792], [5.476, 12.601, 9.314], [8.247, 7.886, 0.792], [7.196, 2.344, 4.569], [2.299, 5.822, 3.468], [2.971, 4.355, 11.939], [11.143, 10.918, 6.879], [10.605, 9.125, 5.223], [7.884, 13.271, 2.783], [11.615, 8.019, 0.715], [6.768, 7.387, 4.962], [8.432, 5.181, 11.584], [10.075, 11.414, 0.394], [4.91, 0.943, 12.251], [0.876, 7.968, 14.197], [1.404, 1.044, 12.986], [6.704, 9.713, 1.631], [2.376, 5.301, 8.791], [9.113, 1.073, 2.253], [10.009, 11.697, 8.967], [1.531, 0.104, 7.1]], "Se": [[2.104, 8.455, 12.224], [4.695, 12.886, 11.565], [9.591, 1.866, 4.477], [1.663, 7.303, 7.705], [11.632, 13.43, 9.487], [1.219, 13.276, 9.573], [0.395, 5.21, 4.805], [9.98, 3.943, 7.757], [3.596, 10.483, 6.9], [0.651, 9.861, 1.43], [2.666, 8.127, 4.066], [1.642, 12.974, 13.594], [10.592, 1.107, 0.354], [9.877, 9.105, 13.667], [12.765, 8.433, 4.391], [7.015, 9.949, 11.906], [13.378, 1.092, 12.342], [8.457, 6.642, 9.677], [0.577, 12.652, 5.5], [13.058, 7.162, 13.345], [13.782, 10.724, 11.579], [10.459, 9.817, 10.393], [3.67, 4.936, 14.164], [12.792, 6.337, 7.844]], "Te": [[10.04, 6.463, 2.141], [0.593, 4.837, 10.74], [4.447, 14.124, 7.427], [6.857, 6.215, 13.51], [11.198, 13.077, 5.4], [7.238, 9.789, 7.868], [14.175, 4.073, 0.256], [4.561, 5.58, 10.243], [12.714, 1.871, 3.297], [9.217, 7.008, 5.929], [5.805, 0.187, 3.878], [3.379, 12.067, 2.92], [8.584, 13.95, 11.927], [2.493, 1.686, 4.55], [13.57, 10.248, 7.681], [7.898, 3.202, 1.102], [8.472, 0.667, 7.84], [4.434, 9.105, 0.522], [6.223, 9.847, 4.24], [10.797, 4.661, 12.46], [6.655, 3.369, 6.926], [4.795, 0.863, 0.56], [13.478, 2.179, 7.34]]}}, "run_times": ["melt and quench on a learned NEP in LAMMPS, and an anneal on PET-MAD-S 1.6, 6 runs (95 to 102 atoms): 951 to 1,227 s each on 4 vCPUs (AMD EPYC).", "r²SCAN+rVV10 relaxation in VASP, 6 runs (95 to 102 atoms): 490 to 1,128 s each on 16 vCPUs (AMD EPYC, Intel Xeon).", "r²SCAN response to a field in VASP, with no result: 123 s on 16 vCPUs (AMD EPYC).", "r²SCAN+rVV10 elastic constants in VASP, 6 runs (95 to 102 atoms): 534 to 1,302 s each on 16 vCPUs (AMD EPYC, Intel Xeon).", "HSE06 levels in VASP, 4 runs (95 to 102 atoms): 122 to 263 s each on 16 vCPUs (AMD EPYC, Intel Xeon).", "r²SCAN optical spectrum in VASP, 4 runs (95 to 102 atoms): 539 to 700 s each on 16 vCPUs (AMD EPYC).", "r²SCAN response to a field in VASP, 3 runs (98 to 102 atoms): 1,342 to 2,878 s each on 16 vCPUs (AMD EPYC, Intel Xeon).", "r²SCAN+rVV10 force constants in VASP, 3 runs (98 to 102 atoms): 547 to 725 s each on 16 vCPUs (AMD EPYC)."]}